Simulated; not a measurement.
{"material": "amorphous SiO₂/largely crystalline HfO₂ with an oxide layer of 75% Ce and 25% Eu", "family": "dipole layers between amorphous silica and largely crystalline hafnia", "design": {"dopant": "Eu", "codopant": "Ce", "share": 75}, "added_cations_1e14_per_cm2": {"Ce": 5.44, "Eu": 1.81}, "method": "Learned potentials made this structure. NEP89 quenched the two films, and PET-MAD relaxed them, and then, with every mass set to 25 u, melted the middle of the stack at 5000 K, held it at 3200 K for 4.5 ps, cooled it to 1400 K in 9 ps and then to 100 K, and relaxed it. r²SCAN in VASP at 420 eV (PAW, Γ point, dipole correction) then relaxed it for up to 12 steps, towards 0.12 eV/Å. Atoms tagged 0 stayed where the potentials put them, and those tagged 2 moved as one body. A threshold shift is the vacuum step of a blank, which is the same stack with a layer of HfO₂, less this stack's. The learned potential is poor for open 4f shells, so it melted Y in place of Eu, and only the DFT relaxation tells the two apart. There Eu is trivalent, with its 4f electrons held in the core, so their levels are left out of the gap. Our DFT code has no PAW file of Eu, Gd or Yb with 4f in the core, so VASP calculated these cells. The undoped ones are our DFT code's.", "check_against_measurements": "This method missed its check: for six elements, differences between mean shifts were 0.32 V off, where 0.25 was allowed and predicting no change gives 0.44. That supports a large change's direction, and not its size. The other quantities are unchecked. No measured shift was compared for Ce. No measured shift was compared for Eu.", "limits": "There is no silicon channel, gate metal or fixed charge, and the layer was put at the interface by hand. The potentials have no explicit long-range electrostatics. PET-MAD's energies favour large dipoles more than r²SCAN's do, so it probably exaggerates differences between layers. The slab's free faces can set its gap. The melt's height is fixed by an assumed volume for each oxide, which the added thickness mostly repeats.", "note": "This is one small glass. Its step scatters from glass to glass by 0.6 to 1.2 V, depending on the layer, so only the mean of many is a prediction. A state's shares are of its weight inside VASP's PAW spheres, and another division would give other shares.", "zero_of_the_shifts": "The blank only adds HfO₂ to HfO₂, which should shift nothing, yet its vacuum step lies 0.26 ± 0.05 V from that of the stack with no layer, for an unknown cause. So the zero of these shifts is unsure by about that much, and those from the blank were mostly more negative than the measured ones.", "threshold_shift_of_all_cells_V": {"mean": -0.483, "standard_error": 0.062, "cells": 123, "mean_from_the_stack_with_no_layer": -0.203}, "r2SCAN": {"vacuum_step_hafnia_less_silica_eV": -0.596, "slab_gap_eV": 1.66, "highest_filled_state_shares": {"O": 0.88, "Si": 0.0, "Hf": 0.08, "Ce": 0.03, "Eu": 0.02}, "lowest_empty_state_shares": {"O": 0.02, "Si": 0.0, "Hf": 0.0, "Ce": 0.97, "Eu": 0.0}, "threshold_shift_V": -0.575, "largest_force_left_eV_per_angstrom": 0.131, "dopants": {"Ce": {"effective_coordination_number": 5.23, "oxygen_bond_angstrom": 2.241, "share_of_its_oxygens_on_Si": 0.24, "share_of_its_oxygens_on_Hf": 0.56}, "Eu": {"effective_coordination_number": 5.92, "oxygen_bond_angstrom": 2.337, "share_of_its_oxygens_on_Si": 0.17, "share_of_its_oxygens_on_Hf": 0.58}}, "Si_O_Si_bridges": 44, "oxygens_on_one_Si": 8, "O_O_bonds": 0}, "structure_from_the_learned_potentials": {"cell_angstrom": [10.5, 10.5, 29.0], "elements": "O O O O O Si Si O O O O O O O Si O O Si O O O Si Si Si Si O O Si O O O Si O Si O O O O O O O Si O O O Si O Si O O Si Si O O Si O Si O O Si Si O O O Si O Si O O Si O Si Hf Hf Hf Hf Hf O O O O Hf O O Hf O Hf Hf Hf O O O O Hf O Hf O O O O O O O O O O O O O O O Hf Hf O Hf O Hf O O O Hf O Hf O O O O Hf O Hf O Hf Hf Hf O O O O O O O O O Hf O O O O O Ce Ce Ce Ce O O O Eu O O O Eu Ce Ce O O O O", "tags": "11101111001111100001111010001011000001101101100001000001001011000110000121212121212221212211122211122221221121121221221211112211111121221221221111111111111111111111111", "positions_angstrom": [[3.083, 1.175, 12.254], [2.825, 5.9, 12.422], [2.371, 4.955, 9.947], [6.349, 4.383, 5.666], [6.981, 8.877, 9.312], [3.076, 6.169, 10.834], [3.494, 6.316, 13.899], [6.783, 4.78, 11.228], [3.03, 7.819, 6.018], [0.044, 4.913, 8.397], [10.197, 0.367, 9.76], [9.086, 2.616, 14.44], [1.313, 2.14, 10.581], [7.333, 7.209, 11.233], [2.684, 1.238, 10.69], [4.617, 9.996, 6.187], [5.6, 1.878, 5.672], [1.66, 4.864, 8.453], [2.139, 3.711, 7.421], [4.014, 10.301, 15.025], [8.145, 9.506, 11.849], [7.873, 9.383, 13.476], [2.47, 8.853, 9.346], [7.954, 4.515, 5.93], [6.283, 6.148, 10.581], [3.749, 8.804, 8.367], [10.024, 2.492, 7.352], [2.183, 3.877, 5.8], [6.121, 2.596, 10.105], [4.959, 3.397, 7.746], [7.21, 2.618, 12.554], [8.528, 1.889, 13.137], [3.728, 3.622, 5.37], [8.817, 10.15, 6.067], [9.662, 0.844, 5.335], [1.021, 2.878, 5.204], [1.15, 9.013, 8.365], [4.721, 3.439, 12.246], [6.477, 6.289, 8.985], [2.187, 6.271, 7.858], [3.078, 7.848, 14.266], [6.158, 3.334, 11.553], [5.723, 0.973, 8.145], [9.46, 8.436, 9.826], [2.484, 10.166, 10.293], [6.803, 7.678, 8.217], [1.872, 5.429, 5.391], [10.202, 9.527, 8.849], [5.679, 7.827, 7.048], [0.193, 6.779, 16.205], [5.149, 3.364, 6.118], [10.038, 2.383, 5.724], [9.385, 9.998, 7.568], [8.171, 4.303, 7.546], [5.798, 0.552, 6.563], [3.687, 1.902, 9.609], [9.48, 3.697, 8.294], [8.848, 3.365, 5.184], [7.9, 0.516, 13.833], [4.233, 8.568, 6.853], [8.002, 8.534, 10.576], [9.382, 2.974, 9.751], [7.244, 10.468, 6.183], [8.555, 5.945, 5.414], [9.135, 7.288, 6.133], [5.112, 6.272, 14.168], [5.103, 2.249, 8.912], [8.223, 7.359, 7.492], [0.26, 7.228, 6.311], [1.817, 6.752, 6.346], [8.934, 8.699, 5.332], [10.23, 1.784, 10.496], [0.775, 1.454, 23.38], [4.973, 4.944, 19.705], [3.369, 3.204, 22.295], [10.26, 8.534, 19.626], [8.618, 6.704, 22.271], [3.611, 3.234, 20.2], [2.253, 4.952, 21.999], [3.634, 6.645, 19.966], [7.498, 4.955, 21.987], [5.156, 1.393, 19.696], [4.74, 3.208, 23.768], [7.182, 10.198, 23.805], [6.034, 1.452, 23.391], [7.382, 3.532, 16.377], [3.37, 6.706, 22.292], [2.457, 3.126, 18.556], [8.616, 10.204, 22.27], [1.926, 3.201, 23.816], [8.899, 6.734, 20.138], [1.882, 1.769, 14.647], [6.369, 8.266, 18.063], [6.035, 4.954, 23.388], [9.984, 3.203, 23.746], [0.779, 4.951, 23.381], [0.822, 9.958, 15.349], [9.017, 5.0, 18.193], [6.406, 4.97, 18.235], [4.779, 1.46, 21.809], [4.78, 8.454, 21.808], [7.183, 6.704, 23.802], [1.925, 6.704, 23.808], [8.931, 8.289, 18.034], [7.499, 8.453, 21.984], [10.026, 1.457, 21.79], [1.254, 1.444, 17.975], [6.399, 8.859, 13.812], [10.027, 8.458, 21.792], [6.649, 1.483, 18.054], [1.003, 8.817, 17.867], [6.036, 8.451, 23.386], [7.665, 3.252, 18.479], [7.183, 3.205, 23.804], [0.778, 8.455, 23.379], [0.884, 6.836, 19.653], [3.368, 10.207, 22.291], [4.739, 10.207, 23.763], [8.89, 3.235, 20.187], [1.924, 10.204, 23.812], [2.412, 10.279, 18.575], [6.373, 10.081, 16.358], [7.518, 10.014, 18.11], [3.637, 10.182, 20.206], [9.985, 6.705, 23.746], [4.739, 6.705, 23.768], [3.902, 4.472, 17.956], [4.972, 8.375, 19.648], [0.931, 10.255, 19.964], [9.986, 8.689, 16.13], [6.147, 3.164, 19.927], [10.391, 5.002, 19.698], [8.616, 3.204, 22.272], [10.25, 1.517, 19.639], [2.251, 1.456, 21.996], [10.027, 4.952, 21.794], [8.867, 10.27, 19.891], [2.254, 8.457, 21.998], [4.777, 4.958, 21.808], [4.346, 6.704, 16.715], [9.983, 10.21, 23.745], [7.498, 1.453, 21.993], [0.941, 3.162, 19.96], [7.598, 6.653, 18.476], [8.965, 10.436, 16.641], [0.252, 3.78, 16.129], [2.419, 7.591, 10.365], [4.936, 2.907, 15.177], [6.137, 10.123, 19.748], [5.422, 4.942, 16.092], [2.417, 10.077, 13.944], [9.321, 5.029, 15.833], [2.295, 6.747, 17.816], [3.002, 5.047, 14.818], [8.998, 8.612, 14.338], [7.525, 6.337, 16.304], [10.471, 1.582, 16.033], [9.635, 1.631, 11.994], [6.158, 6.688, 19.985], [1.365, 4.858, 18.221], [6.631, 1.599, 15.629], [3.234, 3.053, 13.771], [5.273, 8.44, 15.584], [4.683, 6.335, 10.75], [3.741, 1.423, 18.263], [3.643, 8.726, 18.08], [9.27, 2.08, 17.994]]}, "structure_after_r2SCAN": {"cell_angstrom": [10.5, 10.5, 29.0], "elements": "O O O O O Si Si O O O O O O O Si O O Si O O O Si Si Si Si O O Si O O O Si O Si O O O O O O O Si O O O Si O Si O O Si Si O O Si O Si O O Si Si O O O Si O Si O O Si O Si Hf Hf Hf Hf Hf O O O O Hf O O Hf O Hf Hf Hf O O O O Hf O Hf O O O O O O O O O O O O O O O Hf Hf O Hf O Hf O O O Hf O Hf O O O O Hf O Hf O Hf Hf Hf O O O O O O O O O Hf O O O O O Ce Ce Ce Ce O O O Eu O O O Eu Ce Ce O O O O", "tags": "11101111001111100001111010001011000001101101100001000001001011000110000121212121212221212211122211122221221121121221221211112211111121221221221111111111111111111111111", "positions_angstrom": [[3.088, 1.298, 12.199], [2.697, 5.951, 12.368], [2.378, 4.945, 9.936], [6.349, 4.383, 5.666], [6.986, 8.886, 9.294], [3.062, 6.184, 10.8], [3.272, 6.526, 13.834], [6.748, 4.783, 11.24], [3.03, 7.819, 6.018], [0.044, 4.913, 8.397], [10.14, 0.356, 9.786], [8.717, 2.816, 14.318], [1.238, 2.129, 10.594], [7.352, 7.212, 11.212], [2.64, 1.261, 10.655], [4.617, 9.996, 6.187], [5.6, 1.878, 5.672], [1.66, 4.864, 8.453], [2.139, 3.711, 7.421], [4.01, 10.509, 14.95], [8.16, 9.55, 11.777], [7.754, 9.452, 13.377], [2.468, 8.873, 9.341], [7.954, 4.515, 5.93], [6.27, 6.164, 10.59], [3.749, 8.804, 8.367], [10.024, 2.492, 7.352], [2.183, 3.877, 5.8], [6.016, 2.618, 10.084], [4.959, 3.397, 7.746], [6.863, 2.524, 12.535], [8.301, 1.962, 13.045], [3.728, 3.622, 5.37], [8.817, 10.15, 6.067], [9.662, 0.844, 5.335], [1.021, 2.878, 5.204], [1.15, 9.013, 8.365], [4.495, 3.647, 12.044], [6.46, 6.296, 8.991], [2.187, 6.271, 7.858], [2.844, 8.066, 14.082], [5.968, 3.392, 11.499], [5.723, 0.973, 8.145], [9.472, 8.406, 9.801], [2.457, 10.175, 10.305], [6.803, 7.678, 8.217], [1.872, 5.429, 5.391], [10.202, 9.527, 8.849], [5.679, 7.827, 7.048], [-0.081, 7.022, 16.119], [5.149, 3.364, 6.118], [10.038, 2.383, 5.724], [9.385, 9.998, 7.568], [8.171, 4.303, 7.546], [5.798, 0.552, 6.563], [3.592, 1.887, 9.508], [9.48, 3.697, 8.294], [8.848, 3.365, 5.184], [7.827, 0.563, 13.755], [4.233, 8.568, 6.853], [8.017, 8.538, 10.546], [9.333, 2.985, 9.736], [7.244, 10.468, 6.183], [8.555, 5.945, 5.414], [9.135, 7.288, 6.133], [4.89, 6.434, 14.055], [5.04, 2.234, 8.884], [8.223, 7.359, 7.492], [0.26, 7.228, 6.311], [1.817, 6.752, 6.346], [8.934, 8.699, 5.332], [10.15, 1.791, 10.49], [0.461, 1.752, 23.155], [4.675, 5.223, 19.522], [3.055, 3.503, 22.07], [9.976, 8.806, 19.449], [8.303, 7.003, 22.047], [3.311, 3.536, 20.0], [1.939, 5.251, 21.775], [3.323, 6.931, 19.746], [7.184, 5.254, 21.763], [4.858, 1.672, 19.493], [4.426, 3.507, 23.544], [6.868, 10.497, 23.58], [5.72, 1.751, 23.167], [7.034, 3.83, 16.182], [3.056, 7.004, 22.068], [2.142, 3.422, 18.391], [8.301, 10.502, 22.046], [1.612, 3.5, 23.592], [8.588, 7.001, 19.938], [1.71, 1.976, 14.443], [6.085, 8.579, 17.911], [5.72, 5.252, 23.164], [9.67, 3.502, 23.522], [0.465, 5.25, 23.157], [0.668, 10.17, 15.208], [8.696, 5.301, 17.963], [6.122, 5.244, 18.092], [4.465, 1.759, 21.585], [4.466, 8.753, 21.584], [6.869, 7.003, 23.578], [1.611, 7.003, 23.584], [8.647, 8.531, 17.873], [7.185, 8.752, 21.76], [9.712, 1.756, 21.566], [0.97, 1.745, 17.819], [6.252, 8.942, 13.569], [9.713, 8.756, 21.567], [6.367, 1.738, 17.83], [0.739, 9.079, 17.719], [5.722, 8.75, 23.162], [7.357, 3.524, 18.274], [6.868, 3.504, 23.58], [0.464, 8.754, 23.155], [0.564, 7.103, 19.457], [3.054, 10.506, 22.067], [4.424, 10.506, 23.539], [8.575, 3.544, 19.967], [1.61, 10.503, 23.588], [2.121, 10.568, 18.397], [6.387, 10.25, 16.107], [7.272, 10.298, 17.955], [3.347, 10.494, 19.999], [9.671, 7.004, 23.522], [4.425, 7.004, 23.544], [3.597, 4.762, 17.782], [4.677, 8.681, 19.457], [0.632, 10.547, 19.762], [9.81, 8.96, 16.059], [5.838, 3.428, 19.705], [10.066, 5.278, 19.488], [8.302, 3.503, 22.047], [9.953, 1.807, 19.438], [1.937, 1.755, 21.772], [9.713, 5.251, 21.569], [8.581, 10.565, 19.692], [1.94, 8.756, 21.774], [4.463, 5.257, 21.584], [4.068, 7.006, 16.567], [9.669, 10.508, 23.521], [7.184, 1.752, 21.769], [0.628, 3.444, 19.778], [7.274, 6.944, 18.307], [8.856, 10.679, 16.591], [-0.001, 4.121, 15.766], [2.402, 7.592, 10.321], [4.587, 3.172, 14.939], [5.847, 10.418, 19.551], [5.118, 5.16, 15.983], [2.356, 10.309, 13.899], [9.023, 5.358, 15.656], [2.043, 7.0, 17.66], [2.729, 5.31, 14.789], [8.828, 8.681, 14.298], [7.049, 6.704, 16.142], [10.233, 1.856, 15.839], [9.469, 1.741, 11.957], [5.835, 6.982, 19.793], [1.039, 5.109, 18.036], [6.323, 1.827, 15.366], [2.947, 3.388, 13.566], [5.251, 8.577, 15.466], [4.668, 6.368, 10.761], [3.444, 1.717, 18.066], [3.349, 9.022, 17.922], [8.992, 2.418, 17.789]]}, "run_times": ["melt and quench of 2 cells with the learned potential PET-MAD, 64 runs (167 atoms): 2,068 to 5,262 s each on 4 vCPUs (AMD EPYC, Intel Xeon).", "r²SCAN relaxation in VASP, 128 runs (167 atoms): 1,281 to 13,931 s each on 16 vCPUs (AMD EPYC, Intel Xeon).", "HSE06 single point in VASP, 4 runs (167 atoms): 1,666 to 3,541 s each on 16 vCPUs (AMD EPYC, Intel Xeon)."]}